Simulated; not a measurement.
{"formula": "SrIrSb2", "space_group": "Immm", "property": "electric field gradients and quadrupole couplings", "method": {"name": "r²SCAN+rVV10", "program": "dft", "known_error": "These runs use's own PAW data, which differ from the ground state's."}, "notes": ["The gradients are for atoms at rest. Vzz is the tensor's principal value of largest size. A coupling is the size of eQVzz/h, for the isotope's tabulated quadrupole moment Q (Stone, IAEA, INDC(NDS)-0833, 2021). A site's number counts its element's sites in the structure's order.", "Spin–orbit coupling is left out, which can move the gradients at and beside Ir and Sb. In our tests it moved some heavy elements' by next to nothing, and Bi's in Bi₂Se₃ by over half."], "caution": "Some of these results are doubtful; see the notes after them.", "values": {"sites": {"Sr1": {"Vzz_1e21_V_per_m2": 2.98, "asymmetry": 0.17, "isotope": "87Sr", "quadrupole_coupling_size_MHz": 21.9, "highest_NQR_line_MHz": 3.65}, "Sr2": {"Vzz_1e21_V_per_m2": -2.62, "asymmetry": 0.39, "isotope": "87Sr", "quadrupole_coupling_size_MHz": 19.3, "highest_NQR_line_MHz": 3.17}, "Ir": {"Vzz_1e21_V_per_m2": -11.1, "asymmetry": 0.32, "Vzz_axis": "towards a neighbouring Sb", "isotope": "191Ir", "quadrupole_coupling_size_MHz": 218, "highest_NQR_line_MHz": 111}, "Sb1": {"Vzz_1e21_V_per_m2": -18.0, "asymmetry": 0.84, "isotope": "121Sb", "quadrupole_coupling_size_MHz": 237, "highest_NQR_line_MHz": 64.2}, "Sb2": {"Vzz_1e21_V_per_m2": 25.1, "asymmetry": 0.33, "isotope": "121Sb", "quadrupole_coupling_size_MHz": 329, "highest_NQR_line_MHz": 96.7}, "Sb3": {"Vzz_1e21_V_per_m2": 15.2, "asymmetry": 0.16, "isotope": "121Sb", "quadrupole_coupling_size_MHz": 200, "highest_NQR_line_MHz": 59.6}}}, "structure": {"cell": {"a": 4.742, "b": 9.405, "c": 17.706}, "sites": [["Sr", "4g", 0, 0.2455, 0], ["Sr", "4i", 0, 0, 0.2037], ["Ir", "8l", 0, 0.2464, 0.3463], ["Sb", "4i", 0, 0, 0.4196], ["Sb", "4j", 0.5, 0, 0.0811], ["Sb", "8l", 0, 0.3382, 0.2018]], "relaxed_in": "r²SCAN+rVV10", "starting_structure": "a calculated one from the Alexandria database"}, "ground_state": {"method": "r²SCAN+rVV10", "program": "dft", "energy_above_hull_meV_per_atom": 53, "magnetic_order": "none"}, "notes_on_the_results": {"notes": ["By Löwdin's projections in the DFT code, Ir's d orbitals hold 8.22 electrons, and dxy + dx²−y² − (dxz + dyz)/2 − dz² is −0.16, with z along the axis of Vzz. These counts move charge from anions to cations, so they compare only between sites with like neighbours, and to about 0.03 electron. A positive imbalance makes Vzz more positive, but uneven p orbitals, which aren't counted, often outweigh it.", "The gradient at Ir is less sure than the known error says.", "At Sr1, Sr2, Sb1, Sb2 and Sb3, a coarser mesh of k-points may change the gradient by up to a quarter, or by 0.04 × 10²¹ V/m² where it is small.", "Where the asymmetry is near 1, Vzz's sign and axis say little."]}, "run_times": {"this_property": ["r²SCAN+rVV10 single point with electric field gradients (16 atoms, 540 k-points): 2.7 min on 4 vCPUs (Intel Xeon).", "r²SCAN+rVV10 single point with electric field gradients on a coarser k-mesh as a check (16 atoms, 288 k-points): 2.8 min on 4 vCPUs (Intel Xeon).", "r²SCAN+rVV10 single point (16 atoms, 288 k-points): 39 s on 16 vCPUs (Intel Xeon).", "Together these used 32 vCPU-minutes."]}}